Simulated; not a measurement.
{"series": "SiI2(CH3)2* → SiI2CH3* + CH3*, on the clean faces of conductors", "what_changes": "the face", "about": "These values are gathered from the members' own records, and the series may have further members that aren't given here. A pair of members is compared in the methods that have both. The methods disagree on it if two put it in opposite orders, each by more than any stated margin, and it's otherwise too close to tell if one is within that margin. Signs are counted likewise. A percentage is null where the mean size is within the margin. Agreement between methods doesn't show that they're right.", "quantities": [{"quantity": "the reaction's energy, in eV", "methods_and_checks": ["Plane-wave PAW DFT. rev-vdW-DF2 made the structures and vibrations, from starts that learned potentials proposed, and r²SCAN+rVV10, optB88-vdW and RPBE are single points on those structures. optB88-vdW is close kin to rev-vdW-DF2, so their agreement shows little, and RPBE has no dispersion, so it binds large fragments too weakly. A star marks what is adsorbed. Each fragment is alone in its cell on a clean face, where a film that grows is crowded and rough. Energies are electronic, with no zero-point energy unless they say so. Against 9 binding energies of H, O and small molecules on Ru, Rh and Ir, derived from measurements, the mean absolute error was 0.33 eV (29% of the mean size) in rev-vdW-DF2, 0.49 (43%) in r²SCAN+rVV10, 0.33 (29%) in optB88-vdW and 0.29 (25%) in RPBE. In rev-vdW-DF2, all of them were too strong. RPBE's error is mostly that of NH₃ and two alkanes, which it binds too weakly or not at all. In rev-vdW-DF2, 7 differences between them of over 0.2 eV (0.61 on average) were 25% off, and 100% had the right sign. So rev-vdW-DF2 missed our pass mark (0.2 eV and 25%, with differences under 50% off and 85% right in sign). Trends between faces are barely tested. No measured case had a halogen, a precursor or a large ligand, or was on Mo or a compound."], "members": [{"member": "Cu(111)", "note": "SiI2(CH3)2* is taken as it lands from the gas, with no full bond from its Si to the slab. A form with one may be much lower, and may be the one in which it lands on another face.", "rev-vdW-DF2": 1.09, "r²SCAN+rVV10": 0.96, "optB88-vdW": 1.16, "RPBE": 1.54}, {"member": "Mo(110)", "note": "SiI2(CH3)2* is taken as it lands from the gas, with no full bond from its Si to the slab. A form with one may be much lower, and may be the one in which it lands on another face.", "rev-vdW-DF2": -0.4, "r²SCAN+rVV10": -0.4, "optB88-vdW": -0.32, "RPBE": 0.06}], "agreement": {"margin": 0.05, "all methods but RPBE": {"on_each_member's_sign": {"agree": 2, "disagree": 0}, "on_each_pair's_order": {"agree": 1, "disagree": 0}}, "all methods": {"on_each_member's_sign": {"agree": 1, "disagree": 1}, "on_each_pair's_order": {"agree": 1, "disagree": 0}}, "r²SCAN+rVV10 against rev-vdW-DF2": {"on_each_member's_sign": {"agree": 2, "disagree": 0}, "on_each_pair's_order": {"agree": 1, "disagree": 0}, "mean_difference": -0.065, "mean_absolute_difference_as_percent_of_the_mean_size": 8.7, "mean_absolute_difference_in_changes_between_members_as_percent_of_their_mean_size": 8.7}, "optB88-vdW against rev-vdW-DF2": {"on_each_member's_sign": {"agree": 2, "disagree": 0}, "on_each_pair's_order": {"agree": 1, "disagree": 0}, "mean_difference": 0.075, "mean_absolute_difference_as_percent_of_the_mean_size": 10.1, "mean_absolute_difference_in_changes_between_members_as_percent_of_their_mean_size": 0.7}, "RPBE against rev-vdW-DF2": {"on_each_member's_sign": {"agree": 1, "disagree": 1}, "on_each_pair's_order": {"agree": 1, "disagree": 0}, "mean_difference": 0.455, "mean_absolute_difference_as_percent_of_the_mean_size": 61.1, "mean_absolute_difference_in_changes_between_members_as_percent_of_their_mean_size": 0.7}}}, {"quantity": "the barrier, as the rise from the reactants to the highest of them, the top and the products, in eV", "methods_and_checks": ["Plane-wave PAW DFT. rev-vdW-DF2 made the structures and vibrations, from starts that learned potentials proposed, and r²SCAN+rVV10, optB88-vdW and RPBE are single points on those structures. optB88-vdW is close kin to rev-vdW-DF2, so their agreement shows little, and RPBE has no dispersion, so it binds large fragments too weakly. A star marks what is adsorbed. Each fragment is alone in its cell on a clean face, where a film that grows is crowded and rough. Energies are electronic, with no zero-point energy unless they say so. Against 15 barriers of small molecules on Ru, Rh, Ir and NiAl, derived from measurements (three are those of functionals that match molecular beams, one of them RPBE), the mean absolute error was 0.41 eV (46% of the mean size) in rev-vdW-DF2, 0.50 (55%) in r²SCAN+rVV10, 0.35 (39%) in optB88-vdW and 0.16 (18%) in RPBE. On average rev-vdW-DF2 put the 7 from the gas 0.56 eV (77%) too low, the 5 splittings on the surface 0.29 eV (31%) too low and the 3 recombinations 0.28 eV (22%) too high. In rev-vdW-DF2, 29 differences between them of over 0.2 eV (0.87 on average) were 58% off, and 86% had the right sign. So rev-vdW-DF2 missed our pass mark (0.2 eV and 25%, with differences under 50% off and 85% right in sign). RPBE met it. Trends between faces are barely tested. No measured case had a halogen, a precursor or a large ligand, or was on Mo or a silicide."], "members": [{"member": "Cu(111)", "note": "On the lowest proposed path DFT couldn't converge this step's saddle, so the barrier is only an estimate, which may be too high or too low. Further bonds part past its top. SiI2(CH3)2* is taken as it lands from the gas, with no full bond from its Si to the slab. A form with one may be much lower, and may be the one in which it lands on another face. ", "rev-vdW-DF2": 1.09, "r²SCAN+rVV10": 0.96, "optB88-vdW": 1.16, "RPBE": 1.54}, {"member": "Mo(110)", "note": "On the lowest proposed path DFT couldn't converge this step's saddle, so the barrier is only an estimate, which may be too high or too low. Further bonds part past its top. SiI2(CH3)2* is taken as it lands from the gas, with no full bond from its Si to the slab. A form with one may be much lower, and may be the one in which it lands on another face. On PET-MAD the molecule broke as it landed in 43 of 112 tries, so it probably also has a faster way to split than this one.", "rev-vdW-DF2": 0.36, "r²SCAN+rVV10": 0.36, "optB88-vdW": 0.34, "RPBE": 0.08}], "agreement": {"margin": 0.05, "all methods but RPBE": {"on_each_member's_sign": {"agree": 2, "disagree": 0}, "on_each_pair's_order": {"agree": 1, "disagree": 0}}, "all methods": {"on_each_member's_sign": {"agree": 2, "disagree": 0}, "on_each_pair's_order": {"agree": 1, "disagree": 0}}, "r²SCAN+rVV10 against rev-vdW-DF2": {"on_each_member's_sign": {"agree": 2, "disagree": 0}, "on_each_pair's_order": {"agree": 1, "disagree": 0}, "mean_difference": -0.065, "mean_absolute_difference_as_percent_of_the_mean_size": 9.0, "mean_absolute_difference_in_changes_between_members_as_percent_of_their_mean_size": 17.8}, "optB88-vdW against rev-vdW-DF2": {"on_each_member's_sign": {"agree": 2, "disagree": 0}, "on_each_pair's_order": {"agree": 1, "disagree": 0}, "mean_difference": 0.025, "mean_absolute_difference_as_percent_of_the_mean_size": 6.2, "mean_absolute_difference_in_changes_between_members_as_percent_of_their_mean_size": 12.3}, "RPBE against rev-vdW-DF2": {"on_each_member's_sign": {"agree": 2, "disagree": 0}, "on_each_pair's_order": {"agree": 1, "disagree": 0}, "mean_difference": 0.085, "mean_absolute_difference_as_percent_of_the_mean_size": 50.3, "mean_absolute_difference_in_changes_between_members_as_percent_of_their_mean_size": 100.0}}}]}